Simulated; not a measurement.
{"formula": "Hg3AsS4Br", "space_group": "P6_3mc", "property": "relaxed structure and ground state", "method": {"name": "r²SCAN", "program": "ABINIT 10.8.3", "in_general": "The crystal is relaxed with density functional theory in ABINIT, a plane-wave PAW code, using r²SCAN, a meta-GGA functional, with spin. DFT starts from a learned potential's guess (PET-MAD or PET-OMat) where that lies near the starting structure, and from the starting structure too where the guess goes far. A few collinear magnetic orders are tried wherever a moment survives, and the relaxation keeps the starting symmetry unless such an order lowers it. All this is at 0 K, for perfectly ordered crystals, without zero-point energy, spin–orbit coupling, a Hubbard U or long-range dispersion forces. ABINIT's PAW files are the JTH set, which was made with PBE."}, "values": {"volume_Å3_per_atom": 26.13, "density_g_per_cm3": 6.25, "formation_energy_eV_per_atom": -0.281, "band_gap_eV": 1.76, "least_direct_gap_eV": 1.98, "magnetic_order": "none"}, "structure": {"cell": {"a": 7.515, "c": 9.617}, "sites": [["Hg", "6c", 0.4961, 0.5039, 0], ["As", "2a", 0, 0, 0.0129], ["S", "2b", "1/3", "2/3", 0.1334], ["S", "6c", 0.1489, 0.8511, 0.387], ["Br", "2b", "1/3", "2/3", 0.7171]], "relaxed_in": "r²SCAN", "starting_structure": "a measured one from the Crystallography Open Database", "before_relaxation": {"space_group": "P6_3mc", "cell": {"a": 7.43, "c": 9.364}, "sites": [["Hg", "6c", 0.4954, 0.5046, 0], ["As", "2a", 0, 0, 0.018], ["S", "2b", "1/3", "2/3", 0.137], ["S", "6c", 0.1488, 0.8512, 0.3852], ["Br", "2b", "1/3", "2/3", 0.7216]]}}, "measured": ["Measured at an unlisted temperature: a = 7.430 Å and c = 9.364 Å (Inorganic Chemistry, 2000; COD 4321634). The relaxed volume is 5.1% larger. In the measured cell, the relaxed fractional coordinates put every atom within 0.04 Å of its measured place."], "notes_on_the_results": {"notes": ["Relaxed Hg₃AsS₄Br: space group P6_3mc, 18 atoms in the primitive cell, 26.13 Å³ per atom, 6.25 g/cm³", "Neighbours: Hg has 3 S (1 at 2.48 and 2 at 2.56 Å) and 2 Br at 3.05 and 3.45 Å. As has 3 S at 2.29 Å [AsS₃ trigonal pyramid]. S1 has 3 Hg at 2.48 Å. S2 has 1 As at 2.29 Å and 2 Hg at 2.56 Å. Br has 6 Hg (3 at 3.05 and 3 at 3.45 Å). The shortest Hg–Hg distance is 3.67 Å and Hg–As 3.76 Å.", "The strongest bonds, judged by their lengths, form a three-dimensional network, which would be layers without the Hg–Br bonds of 3.45 Å or more.", "Formation energy: −0.281 eV per atom, from solid Hg (space group R-3m), black As (space group Cmce, not its usual form), orthorhombic S₈ (space group Fddd) and solid Br₂ (space group Cmce).", "Magnetism: no moments survive from a start with parallel spins.", "Band gap (r²SCAN): 1.76 eV, indirect, from a point near k = (0.28, 0.17, 0) to a point near k = (0, 0, 0.13). The least direct gap is 1.98 eV, at Γ. Here k is in the reciprocal axes of the conventional cell."]}, "run_times": {"this_calculation": ["The learned potential PET-MAD, first guess at the structure, which DFT may not use (18 atoms): 10 s on 4 vCPUs (AMD EPYC).", "ABINIT, r²SCAN single point (18 atoms, 18 k-points, spin-polarised, light settings): 7.7 min on 16 vCPUs (Intel Xeon).", "The learned potential PET-OMat, finite-difference Hessian to precondition DFT's relaxation, 2 runs (18 atoms): 10 to 14 s each on 4 vCPUs (AMD EPYC).", "ABINIT, r²SCAN relaxation, 2 runs (18 atoms): 11 min (48 k-points, 3 steps) and 13 min (18 k-points, 4 steps) on 16 vCPUs (Intel Xeon).", "ABINIT, r²SCAN single point with band energies (18 atoms, 3×3×3 k-mesh, bands at 57 k-points): 9.8 min on 16 vCPUs (Intel Xeon).", "Together these used 11 vCPU-hours."]}}